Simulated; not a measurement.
{"formula": "Zr2C", "space_group": "P4_2/mnm", "property": "optical response and colour of a metal", "method": {"name": "r²SCAN", "program": "dft", "known_error": "In our tests on 21 metals, its reflectance near 633 nm missed the measured one by 4 percentage points in the median, but by 19 to 28 in copper, TiN and AuAl₂, and in an earlier test by 38 in VN."}, "notes": ["The spectrum is that of independent particles, without local fields or spin–orbit coupling. The free electrons' damping isn't calculated, but taken as 0.1 eV. The transitions between bands are smeared by 0.1 eV, and their lifetimes, which would smooth peaks and dips, are left out.", "A reflectance is a flat surface's at normal incidence, and the colour is that of its mirror reflection in daylight. They and ε are means over polarisations. The film is free-standing and has that mean ε, and the sunlight is AM1.5G. The sphere is far smaller than the wavelength, and a value for a range is a mean over photon energy.", "The lowest plasmon is taken as the first energy at which ε₁ rises through zero with an ε₂ under 2, or under 5 if that zero is sharp. The strongest peak of energy loss can lie far higher. Over 8 eV ε₁ often grazes zero, so the plasmon can be many eV wide, and another zero could have counted. Its energy hasn't been tested against measurement."], "values": {"unscreened_plasma_energy_of_free_electrons_eV": 3.96, "least_unscreened_plasma_energy_over_polarisations_eV": 3.74, "polarisation_of_plasmon_and_onset": "along c", "lowest_plasmon_eV": 16.92, "interband_onset_eV": null, "reflectance_percent": {"450 nm": 38, "550 nm": 39, "633 nm": 38, "650 nm": 39}, "permittivity_at_633_nm": {"ε1": 4.3, "ε2": 11}, "interband_ε2": {"0.5 eV": 29, "0.75 eV": 23, "1 eV": 18, "1.25 eV": 19, "1.5 eV": 13, "2 eV": 11, "3 eV": 9.6, "5 eV": 9.5}, "colour_CIELAB": {"L*": 69, "a*": -2, "b*": 0, "C*": 2}, "sunlight_absorbed_by_an_opaque_piece_percent": 53, "daylight_through_a_10_nm_film_percent": 36, "width_of_hyperbolic_range_eV": 0.0, "absorption_of_a_small_sphere_in_water_um2_per_um3": {"400 to 700 nm": 15, "700 to 1350 nm": 8.9}, "mean_interband_ε2_from_800_to_2500_nm": 20}, "structure": {"cell": {"a": 5.503, "c": 3.407}, "sites": [["Zr", "4f", 0.2979, 0.2979, 0], ["C", "2a", 0, 0, 0]], "relaxed_in": "r²SCAN", "starting_structure": "a calculated one from the Alexandria database"}, "ground_state": {"method": "r²SCAN", "program": "dft", "energy_above_hull_meV_per_atom": 70, "magnetic_order": "none"}, "notes_on_the_results": {"notes": ["The free electrons' plasma energy is 3.96 eV (3.7 across c and 4.4 along c). The plasmon is given for light polarised along c, where the crystal conducts best. That polarisation's ε₁ first rises through zero at 0.98 eV, but with an ε₂ of 14 that is too damped to count as a plasmon. The lowest zero that is sharp, or has little loss, is the plasmon at 16.92 eV.", "Up to 8 eV, the mean ε₂ of the transitions between bands has a local peak of 11 at 3.9 eV. For light polarised along c, the ε₂ of the transitions between bands is already over 1 at 0.3 eV, the lowest energy that is looked at, so no onset is given. A clear window, in which it stays under 1 just above the plasmon, is looked for only where the plasmon lies under 5 eV.", "At 633 nm, by axis, ε is 4.6 + 13i across c and 3.8 + 7.5i along c. Depending on the polarisation, it reflects 42% across c and 31% along c, a contrast of 11 points.", "The absorption of a small sphere of it in water has no strong, clear peak between 0.5 and 5 eV, but rises to 47 μm² per μm³ by 5 eV. The sphere's plasmon needs ε₁ near −3.5 and a small ε₂.", "From 6.52 eV to 7.42 eV, ε₁ is negative for one polarisation and positive for another, and that is the widest of several such stretches. But to count as hyperbolic it has to be larger in size than ε₂ in both, and no such range is 0.05 eV wide. Within that stretch it comes nearest at 7.28 eV, where ε is −2.1 + 6.2i across c and 1.0 + 7.9i along c.", "The remaining notes are on the crystal's structure and ground state.", "The crystal lies 70 meV per atom above another structure of this formula, one built by analogy with a form of Ti₂C, in space group Fd-3m."]}, "run_times": {"this_property": ["r²SCAN single point with independent-particle optics (6 atoms, 576 k-points, 288-point k-mesh for the optics, 82 bands, k·p interpolation between the k-points): 40 s on 4 vCPUs (AMD EPYC)."]}}